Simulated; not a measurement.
{"formula": "Ta2Co2AlSb", "space_group": "I-42d", "property": "surface energy and band edges", "of": {"face": "(1 0 1)", "termination": "half a plane of Co, with TaSb at 0.67 Å, Co at 1.32 Å and TaAl at 1.97 Å beneath it as cut"}, "method": {"name": "r²SCAN on a slab, with HSE06 for the band edges that are marked so", "program": "dft", "known_error": "In our tests on ten faces, ionisation energies were on average 0.4 eV off in HSE06 and 0.8 in r²SCAN, and up to 1.1 and 1.7 too low (MgO), and seven faces' affinities 0.3 and 0.4 eV off on average, and up to 0.9 and 1.2; the surface energy is untested."}, "notes": ["The slab has no spin, so any moment that Co would take up at the face is left out.", "The band edges given are the crystal's own.", "The surface stress is rough: in our test on one face of a metal, it went from 0.8 to 1.9 N/m with the mesh and the thickness.", "The cut leaves half of one plane on each side, and a face that ends in a whole plane can have very different values.", "The cut breaks 10.6 Ta–Co (2.46 to 2.58 Å), 10.6 Ta–Sb (2.91 to 2.98 Å), 7.9 Co–Sb (2.53 Å), 5.3 Ta–Al (2.91 Å) and 2.6 Co–Al (2.51 Å) bonds per nm², for the two new faces together.", "The slab is bare and stoichiometric. A learned potential (PET-OMat) chose its cut and starting positions, from which r²SCAN relaxed it, with its middle held. A reconstruction may have been missed.", "The values leave out spin–orbit coupling.", "The remaining notes are on the crystal's structure and ground state.", "r²SCAN puts the magnetic metals Cr, Fe and Co too low in energy beside many of their compounds, so one that has been made can seem unstable, most of all where that element is among its competing phases.", "In an intermetallic compound, boride, carbide or silicide of a transition metal, the gap in r²SCAN can be too wide as well as too narrow."], "caution": "Some of these results are doubtful; see the notes after them.", "structure": {"cell": {"a": 5.818, "c": 11.63}, "sites": [["Ta", "8c", 0, 0, 0.2434], ["Co", "8d", 0.2466, 0.25, 0.125], ["Al", "4a", 0, 0, 0], ["Sb", "4b", 0, 0, 0.5]], "relaxed_in": "r²SCAN", "starting_structure": "a calculated one from the Open Quantum Materials Database", "slab": {"atoms": 72, "thickness_A": 15.6, "surface_cell": {"a": 5.82, "b": 13.0, "gamma": 90.0}}}, "values": {"surface_energy_J_per_m2": 2.49, "ionisation_energy_eV": 4.59, "electron_affinity_eV": 3.47, "ionisation_energy_hse06_eV": 4.76, "electron_affinity_hse06_eV": 3.4, "work_function_eV": 4.2, "gap_at_face_eV": 0.0, "tensile_surface_stress_averaged_over_directions_N_per_m": 2.9, "outer_atoms_move_out_from_slab_middle_A": {"Co": -0.2}}, "ground_state": {"method": "r²SCAN", "program": "dft", "energy_above_hull_meV_per_atom": 51, "magnetic_order": "none"}, "notes_on_the_results": {"notes": ["The face has states of its own at the Fermi level. Moments or a larger reconstruction could open a gap and lower the energy.", "HSE06 was run on a mesh that is coarse for a slab with no gap, so its band edges are less sure.", "Another cut of this face gives 2.48 J/m², as the mean of its two sides."]}, "run_times": {"this_property": ["The learned potential PET-OMat, first guess at the structure, which DFT may not use (12 atoms): 7 s on 4 vCPUs (AMD EPYC).", "The learned potential PET-OMat, screening and relaxations of candidate slabs, 4 runs (at most 128 atoms): from 28 s (1 face) to 4.0 min (13 faces) on 16 vCPUs, summing to 6.5 min.", "r²SCAN single point, 20 runs: from 24 s (36 atoms, 16 k-points, cell with vacuum) to 5.0 min (72 atoms, 56 k-points, cell with vacuum) on 16 vCPUs (Intel Xeon), summing to 39 min.", "r²SCAN single point, 7 runs: from 24 s (12 atoms, 60 k-points) to 67 s (24 atoms, 16 k-points, cell with vacuum) on 4 vCPUs (Intel Xeon), summing to 5.5 min.", "r²SCAN relaxation in a fixed cell, 12 runs (cell with vacuum): from 28 s (24 atoms, 9 k-points, 6 steps) to 4.1 min (60 atoms, 36 k-points, 5 steps) on 16 vCPUs (Intel Xeon), summing to 19 min.", "r²SCAN single point with band energies, 3 runs (cell with vacuum): from 2.4 min (36 atoms, 100 k-points, bands at 28 k-points) to 7.9 min (72 atoms, 50 k-points, bands at 18 k-points) on 16 vCPUs (Intel Xeon), summing to 17 min.", "r²SCAN single point with band energies, 2 runs (12 atoms, bands at 1 k-point): 16 s (32 k-points) and 22 s (75 k-points) on 4 vCPUs (Intel Xeon).", "HSE06 single point with band energies (12 atoms, 75 k-points, bands at 3 k-points): 61 s on 16 vCPUs (Intel Xeon).", "HSE06 single point, 4 runs (cell with vacuum): from 1.8 min (24 atoms, 16 k-points) to 9.4 min (48 atoms, 8 k-points) on 16 vCPUs (Intel Xeon), summing to 17 min.", "Together these used 27 vCPU-hours.", "These runs were for 6 cuts of its faces together."]}}